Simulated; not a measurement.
{"formula": "Cs2HfF6", "space_group": "P-3m1", "property": "the electronic and static permittivities, Born charges and optical vibrations at Γ", "method": {"name": "the dielectric response, starting from the crystal as relaxed in revPBE", "program": "our DFT code", "run_in": "revPBE", "as_run": ["Our DFT code calculated the response to a field and the vibrations at Γ by perturbation theory in revPBE, for the relaxed crystal."], "by_quantity": ["birefringence: revPBE, of the electrons alone, at long wavelengths; in size", "refractive index: revPBE, of the electrons alone, at long wavelengths"], "in_general": "Perturbation theory gives the electronic permittivity and, except in most magnets, the Born charges. Where it can't take the ground state's functional, another stands in. Harmonic vibrations give the ions' part. Against measurements, r²SCAN's electronic permittivity was typically 5% off (HSE06's 2%), at worst 31% high or 66% low, and the top frequency 3%. Across 120 crystals, r²SCAN's static permittivity was typically 4% off below 20, and 21% above. Our DFT code gives the electrons' response and force constants. A repeat uses VASP. Our own scripts take slopes where runs give only forces or Berry phases, impose symmetry and sum rules, find the modes, and apply Gonze and Lee's formulas."}, "notes": ["Our DFT code calculated the response to a field and the vibrations at Γ by perturbation theory in revPBE, for the relaxed crystal."], "caution": "Some of these results are doubtful; see the notes after them.", "values": {"electronic_permittivity": 2.06, "static_permittivity": null, "refractive_index": 1.437, "birefringence": 0.022, "lowest_optical_vibration_at_Γ_in_cm⁻¹": 22, "highest_vibration_at_Γ_without_the_longitudinal_shift_in_cm⁻¹": 542, "highest_vibration_at_Γ_with_the_longitudinal_shift_in_cm⁻¹": 542}, "structure": {"cell": {"a": 6.677, "c": 5.458}, "sites": [["Cs", "2d", "1/3", "2/3", 0.3044], ["Hf", "1a", 0, 0, 0], ["F", "6i", 0.1461, 0.8539, 0.7922]], "relaxed_in": "revPBE", "starting_structure": "a measured one from the Crystallography Open Database"}, "notes_on_the_results": {"notes": ["Electronic permittivity ε∞, with the ions held: 2.09 in the plane of a and b and 2.02 along c, with a mean of 2.06. Well below the gap and above the vibrations, the mean gives a refractive index of 1.437, and the birefringence is 0.022, with the lower index for a field along c.", "Born charges in e, as means over directions: Cs +1.31, Hf +4.14, F −1.13 (principal values −1.80, −0.85 and −0.73).", "The static permittivity is too unsure to count as a result. It rests on a polar vibration so soft, at 22 cm⁻¹, that a small error in the forces would change it by more than a fifth. As calculated, the static permittivity would be 12.0 in the plane of a and b and 28.0 along c, with a mean of 17.3. The polar vibrations' mean frequency, weighted by what each adds and taken over inverse squares, is only roughly 28 cm⁻¹.", "Optical vibrations at Γ, without the longitudinal shift, in cm⁻¹: 22*, 24, 34, 45* (×2), 46 (×2), 51 (×2), 123* (×2), 132, 173*, 195* (×2), 226 (×2), 236, 430*, 432* (×2), 438 (×2), 542. Those marked * are infrared-active. The lowest one's kinetic energy is 52% Cs, 27% Hf and 21% F, and the highest one's 100% F. With the field that a long polar wave brings, the polar vibrations reach 489 cm⁻¹ at most, so the highest frequency is still the 542 of one that isn't polar."], "on_the_method": {"caveats": ["The static permittivity is too unsure to count as a result. It rests on a polar vibration so soft, at 22 cm⁻¹, that a small error in the forces would change it by more than a fifth."]}}, "run_times": {"this_calculation": ["Our DFT code, revPBE DFPT Γ-point phonons, permittivity and Born charges with their ground state (9 atoms, 60 k-points): 1.8 min on 4 vCPUs (AMD EPYC)."]}}